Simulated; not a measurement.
{"formula": "LiScPtSi", "space_group": "F-43m", "property": "relaxed structure and formation energy", "method": {"name": "r²SCAN", "program": "dft", "known_error": "On alloys and other crystals with few anions or none in our tests, it missed measured formation enthalpies by 0.05 eV per atom and volumes by 1.5% on average. Its competing phases and elements may have used any of our builds. Put on one zero, their energies agreed within 0.13 meV per atom in nine of ten, but about one magnetic run in fifty ended in another state."}, "notes": ["A learned potential took the relaxation's first steps, and DFT finished it. No distortion of lower symmetry was looked for, except any that an order of spins or orbitals brings, so the crystal may be unstable against one.", "The values with spin–orbit coupling rest on a further run, with no atom moved. All the others leave it out.", "The hull is built from a list of measured and predicted phases of these elements, in the same method. Most of those were relaxed by a learned potential and then loosely by DFT, which in a few left the potential's cell as it was.", "In our tests the cohesive energies of 22 transition metals missed by 0.4 eV per atom on average, and a compound carries its elements' errors in proportion.", "Our list of phases has no other structure of this formula, so none was compared.", "In an intermetallic compound, boride, carbide or silicide of a transition metal, the gap in r²SCAN can be too wide as well as too narrow."], "values": {"formation_energy_eV_per_atom": -0.979, "energy_above_hull_meV_per_atom": 0, "cohesive_energy_eV_per_atom": 4.97, "band_gap_eV": 1.36, "gap_is_direct": false, "least_direct_gap_eV": 1.76, "density_g_per_cm3": 7.75, "volume_Å3_per_atom": 14.73, "magnetic_order": "none", "formation_energy_with_spin_orbit_eV_per_atom": -0.974, "band_gap_with_spin_orbit_eV": 1.35, "least_direct_gap_with_spin_orbit_eV": 1.61, "dimensions_of_bonding": 3, "is_polar": false, "nearest_neighbours_Å": {"Li–Sc": 2.67, "Li–Si": 2.67, "Sc–Pt": 2.67}, "neighbours": {"Li": "4 Sc at 2.67 Å, 4 Si at 2.67 Å and 6 Pt at 3.09 Å", "Sc": "4 Li at 2.67 Å, 4 Pt at 2.67 Å and 6 Si at 3.09 Å", "Pt": "4 Sc at 2.67 Å, 4 Si at 2.67 Å and 6 Li at 3.09 Å", "Si": "4 Li at 2.67 Å, 4 Pt at 2.67 Å and 6 Sc at 3.09 Å"}, "lowest_mixture_of_other_formulas": [{"formula": "ScPtSi", "space_group": "Pnma", "share_of_atoms": 0.571, "formation_energy_eV_per_atom": -1.272, "structure_is_from": "the Materials Project"}, {"formula": "Li14ScSi4", "space_group": "I-42d", "share_of_atoms": 0.226, "formation_energy_eV_per_atom": -0.299, "structure_is_by_analogy": true}, {"formula": "LiScPt", "space_group": "Cmcm", "share_of_atoms": 0.143, "formation_energy_eV_per_atom": -0.899, "structure_is_by_analogy": true}, {"formula": "Li3PtSi", "space_group": "R3m", "share_of_atoms": 0.059, "formation_energy_eV_per_atom": -0.634, "structure_is_from": "our own calculations"}], "energy_above_that_mixture_meV_per_atom": -19}, "structure": {"cell": {"a": 6.177}, "sites": [["Li", "4a", 0, 0, 0], ["Sc", "4c", 0.25, 0.25, 0.25], ["Pt", "4b", 0.5, 0.5, 0.5], ["Si", "4d", 0.75, 0.75, 0.75]], "relaxed_in": "r²SCAN", "before_relaxation": {"source": "a calculated one from the Open Quantum Materials Database", "space_group": "F-43m", "cell": {"a": 6.199}, "sites": [["Li", "4a", 0, 0, 0], ["Sc", "4c", 0.25, 0.25, 0.25], ["Pt", "4b", 0.5, 0.5, 0.5], ["Si", "4d", 0.75, 0.75, 0.75]]}}, "notes_on_the_results": {"notes": ["The formation energy is relative to bcc Li, hcp Sc (ferromagnetic in r²SCAN, unlike the real metal; the moments lower that metal by about 40 meV per Sc atom), fcc Pt and diamond Si.", "The relaxed crystal is itself among the listed phases, one from OQMD.", "No moments survive from a start with parallel spins.", "The band gap is indirect, from a point near k = (0.26, 0.26, 0) to a point near k = (0.5, 0, 0). The least direct gap lies at a point near k = (0.26, 0.26, 0). Here k is in the reciprocal axes of the conventional cell."]}, "run_times": {"relaxation_and_ground_state": ["The learned potential PET-MAD, first guess at the structure, which DFT may not use (4 atoms): 13 s on 4 vCPUs (AMD EPYC).", "r²SCAN single point, 3 runs (4 atoms): from 4 s (6×6×6 k-mesh, spin-polarised) to 5 s (5×5×5 k-mesh) on 4 vCPUs (Intel Xeon), summing to 14 s.", "r²SCAN relaxation (4 atoms, 6×6×6 k-mesh, 4 steps): 6 s on 4 vCPUs (Intel Xeon).", "r²SCAN single point with band energies, 4 runs (4 atoms, 6×6×6 k-mesh): from 4 s (bands at 9 k-points) to 6 s (bands at 19 k-points) on 4 vCPUs (Intel Xeon), summing to 21 s.", "r²SCAN+SOC single point with band energies (4 atoms, 5×5×5 k-mesh, bands at 9 k-points): 6 s on 4 vCPUs (Intel Xeon).", "Together these used 4.0 vCPU-minutes."]}}